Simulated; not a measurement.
{"formula": "Rb3La2PaSe6", "space_group": "C2/m", "property": "magnetic ground state among collinear orders", "method": {"name": "r²SCAN+rVV10", "program": "dft", "known_error": "On compounds of Ce, Yb and the actinides in our tests, it told rightly whether a magnet has a net moment or is an antiferromagnet in 29 of 41, and gave moments to 30 of 43 that have no magnetic order. Its competing phases and elements may have used any of our builds. Put on one zero, their energies agreed within 0.13 meV per atom in nine of ten, but about one magnetic run in fifty ended in another state."}, "notes": ["The moments are spins alone, and a site's is that within a sphere whose radius is about 0.4 of its atom's shortest bond.", "The values with spin–orbit coupling rest on a further run, with no atom moved and the spins started along c. All the others leave it out.", "Few compounds of Pa have been made, so a missing competing phase is likelier than usual.", "A partly filled 5f shell has several states in r²SCAN, and a calculation can end in one that is up to 0.1 eV per atom above the lowest, with another gap and another ranking of the magnetic orders.", "The moments on protactinium are the spins alone, without the orbital moment, which opposes the spin and is usually as large or larger. The real moments on protactinium, and their order, may be quite different, or they may vanish.", "r²SCAN puts the filled 5f levels of protactinium too high and the empty ones too low, which can close a gap.", "r²SCAN+rVV10 can give a metal moments that are too large, or that the real one lacks, and can choose the wrong order."], "caution": "Some of these results are doubtful; see the notes after them.", "structure": {"cell": {"a": 7.578, "b": 13.139, "c": 8.296, "beta": 107.74}, "sites": [["Rb", "2a", 0, 0, 0], ["Rb", "4g", 0, 0.3305, 0], ["La", "4h", 0, 0.1651, 0.5], ["Pa", "2d", 0, 0.5, 0.5], ["Se", "4i", 0.2466, 0, 0.7068], ["Se", "8j", 0.2293, 0.3377, 0.7045]], "relaxed_in": "r²SCAN+rVV10", "starting_structure": "a calculated one from the Alexandria database"}, "values": {"magnetic_order": "antiferromagnetic", "kind_of_order_is_decided_in_this_method": true, "net_moment_μB_per_formula_unit": 0.0, "site_moments_μB": {"La": [0.05, -0.05], "Pa": [1.3, -1.3]}, "with_spin_orbit": {"sizes_of_spin_moments_μB": {"Pa": 1.14}}, "without_it_on_the_same_k_points": {"sizes_of_spin_moments_μB": {"Pa": 1.3}}, "list_of_orders": [{"order": "the ground state's order (spins opposed in none of the Pa–Pa pairs at 7.58 Å and all at 8.30 Å)", "energy_meV_per_magnetic_atom": -3.5}, {"order": "parallel spins", "energy_meV_per_magnetic_atom": 0}, {"order": "spins opposed in 2/3 of the Pa–Pa pairs at 7.58 Å and none at 8.30 Å", "energy_meV_per_magnetic_atom": 3.2}, {"order": "spins opposed in 2/3 of the Pa–Pa pairs at 7.58 Å and all at 8.30 Å", "energy_meV_per_magnetic_atom": 5.7}]}, "ground_state": {"method": "r²SCAN+rVV10", "program": "dft", "energy_above_hull_meV_per_atom": 24}, "notes_on_the_results": {"notes": ["By their coarse meshes of k-points, the list's energies can be several meV off.", "Spins are parallel out to 7.58 Å, and opposed in all of the Pa–Pa pairs at 8.30 Å and in all at 9.38 Å. The spins form alternating (001) layers, 7.9 Å apart. With its spins parallel, the net moment is 1.86 μB per formula unit, which counts the spin outside the spheres too.", "This is the lowest state found from eight collinear starts. The list's distances and energies, per Pa, are from rougher runs with fewer k-points, on the structure relaxed from parallel spins. With the full k-points, and relaxed only where that promised a gain, this state lies 4.7 meV per Pa below parallel spins. Relaxing this order promised next to no gain, so its structure is the one to which the parallel start relaxed. The list leaves out further states, from +6.8 up."]}}